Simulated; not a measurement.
{"what": "The passage of one Sb atom through graphene with a trivacancy.", "series": ["Metals through graphene with a trivacancy (the metal changes)", "Sb through openings in graphene (the opening changes)"], "method": "Plane-wave PAW DFT in our DFT code, with a smooth cutoff about 390 eV, Gaussian smearing of 0.05 eV, a dipole correction and a search for lower electronic states at each minimum and top. Structures, and every value that names no other method, are from r²SCAN+rVV10 on a shifted 2×2 k-mesh, at its own lattice constant. The values of HSE06+rVV10, rev-vdW-DF2, RPBE are single points at those structures, and not their own minima or saddles. HSE06's rVV10 has our DFT code's own fitted damping. RPBE has no dispersion. Each value under energies includes the change that r²SCAN+rVV10 gave on a shifted 4×4 k-mesh. The periodic cell is neutral, with one guest, and the sheet free-standing, with no substrate, metal film or field. Energies are static, with no zero-point or thermal terms, and with collinear spin and no spin–orbit coupling.", "search": "The learned potential PET-MAD-S 1.6 proposed the structures: it dropped the atom on up to ten spots of each face (or of one, where they're alike) and put it at 16 random places in the sheet, all within 2.9 Å of the defect's middle, and relaxed 4 ways through, of which 1 had its minima relaxed in DFT. The minima and tops given here were then relaxed in r²SCAN+rVV10, with every atom free and the cell fixed, the tops by a climbing elastic band. The atom was also dropped into the widest channel in r²SCAN+rVV10 itself. The path is the lowest over all those hops, which may be joined through copies by symmetry. Hops that looked far lower than the highest weren't climbed. No path was tried on which the atom stays behind in place of one of the sheet's, so a lower route may exist.", "lab_check": "The barriers are unchecked, as we found no measured one for a metal's passage through a known opening. Against related measurements, mostly on supported sheets or bulk crystals, r²SCAN+rVV10 missed two of our marks. Taking a top under the free atom's energy plus 0.3 eV as passable, it gave 4 of 5 reported outcomes (3 of them inferred with DFT's help), but not the only one that was blocked, Au at bilayer silica. For K on graphene it gave a binding 46% (0.46 eV) stronger, and a height just over 7% lower, than those on graphite, against marks of 25% and 7%. It met our marks on 6 bond lengths in graphene's holes (1.2% off on average; 4 are EXAFS fits of N-doped carbon powders) and on adatoms' sites and magnetism (5 of 6 right, but not Co's site).", "known_errors": "The search can miss a lower path or minimum. A second one, with other random starts and twice the effort, moved 5 of 58 random cases' barriers by over 0.1 eV: one down by 0.4 eV (53%), and four up by 8 to 14%. Another learned potential led DFT to a barrier over 0.1 eV lower in 2 of 27 (by 4 to 5%), and to such a deeper minimum in 1 of 28 (by 7% of its binding). Cells about twice as large moved 10 barriers by 0.05 eV on average (1.5% of their mean, but 45% of the smallest), and their binding energies by up to 7%, though the cases that depend most on the k-mesh weren't among them. In 4 cases VASP, on the same structures, differed by up to 0.02 eV in the barrier (at most 8%) and up to 0.13 eV in the binding energy (29% of that one).", "definitions": "A minimum counts if the guest has pulled none of the sheet's atoms from its place and lies within 3.7 Å of the defect's axis, or else only where no other was found. A landing is the lowest such one that an atom dropped from that side relaxed into, which can lie within the sheet, or at which the proposed paths stopped at over 0.5 Å from the middle on that side, if the way from there has the same top. A barrier is the path's top over that landing, so it leaves out the energy to get away again afterwards. The binding energy is the free atom's and the empty sheet's, less that of the deepest minimum that counts, which needn't lie on the path. A height is over the sheet's middle plane, as that lies about the atom. The solid metal is rhombohedral Sb.", "empty_sheet": {"cell": "C69", "unstrained_lattice_constant_A": 2.455, "faces_are_alike": true, "widest_straight_channel_radius_to_the_nuclei_A": 1.91, "buckling_A": 0.0, "cell_moment_muB": {"r²SCAN+rVV10": 1.0, "HSE06+rVV10": 1.0, "rev-vdW-DF2": 1.0, "RPBE": 1.0}, "about_the_moments": "On the finer k-mesh r²SCAN+rVV10 gives the cell 0.5 μB, so these moments, and the splitting of any levels, come partly from the coarser one.", "work_function_of_the_upper_face_eV": 4.8, "about": "This is the lowest form that was found from starts near the plain cut. One whose atoms have hopped to other sites could be lower.", "largest_move_as_the_opening_relaxed_A": 0.47}, "free_atom_moment_muB": {"r²SCAN+rVV10": 3.0, "HSE06+rVV10": 3.0, "rev-vdW-DF2": 3.0, "RPBE": 3.0}, "outcome": "In r²SCAN+rVV10 the opening holds the atom 5.0 eV more tightly than the perfect sheet does, so getting away costs more than passing.", "energies": {"barrier_from_above_eV": {"r²SCAN+rVV10": 1.67, "HSE06+rVV10": 1.61, "rev-vdW-DF2": 2.09, "RPBE": 2.34}, "binding_energy_eV": {"r²SCAN+rVV10": 5.12, "HSE06+rVV10": 5.45, "rev-vdW-DF2": 5.12, "RPBE": 4.12}, "top_over_the_free_atom_eV": {"r²SCAN+rVV10": -3.45, "HSE06+rVV10": -3.84, "rev-vdW-DF2": -3.03, "RPBE": -1.77}, "deepest_minimum_over_the_solid_metal_eV": {"r²SCAN+rVV10": -2.33}, "top_over_the_solid_metal_eV": {"r²SCAN+rVV10": -0.66}, "deepest_minimum_over_an_adatom_on_the_perfect_sheet_eV": {"r²SCAN+rVV10": -4.96, "HSE06+rVV10": -5.26, "rev-vdW-DF2": -4.94, "RPBE": -4.2}, "top_over_an_adatom_on_the_perfect_sheet_eV": {"r²SCAN+rVV10": -3.28, "HSE06+rVV10": -3.65, "rev-vdW-DF2": -2.85, "RPBE": -1.86}}, "agreement": {"barrier_from_above": "The 4 functionals span 0.73 eV (44% of r²SCAN+rVV10's value), and agree on the sign.", "binding_energy": "The 4 functionals span 1.33 eV (26% of r²SCAN+rVV10's value), and agree on the sign.", "top_over_the_free_atom": "The 4 functionals span 2.07 eV (60% of r²SCAN+rVV10's value), and agree on the sign."}, "rates": {"about": "log₁₀ of the passages a second of an atom at the upper landing, by Arrhenius's law with an assumed, and not calculated, attempt frequency of 10¹³ per second. It leaves out getting away on the far side, and the atom's leaving by easier ways.", "at_100_C": {"r²SCAN+rVV10": -9.6, "HSE06+rVV10": -8.7, "rev-vdW-DF2": -15.2, "RPBE": -18.6, "spread_in_decades": 9.9}, "at_400_C": {"r²SCAN+rVV10": 0.5, "HSE06+rVV10": 0.9, "rev-vdW-DF2": -2.6, "RPBE": -4.5, "spread_in_decades": 5.5}}, "landing_from_above": {"height_A": 1.19, "nearest_neighbours_A": {"C": [2.09, 2.12, 2.17]}, "guest_hirshfeld_moment_muB": 0.02, "guest_bader_charge_e": 1.21, "sheet_bonds_opened": ["C–C from 1.84 to 2.76 Å"], "largest_move_of_a_sheet_atom_A": 0.84, "cell_moment_muB": {"r²SCAN+rVV10": 1.0, "HSE06+rVV10": 1.0, "rev-vdW-DF2": 0.0, "RPBE": 0.0}, "about_the_moments": "On the finer k-mesh r²SCAN+rVV10 gives the cell 0.74 μB, so these moments, and the splitting of any levels, come partly from the coarser one.", "work_function_of_the_upper_face_eV": 4.5}, "top_of_the_path": {"height_A": -0.02, "nearest_neighbours_A": {"C": [2.0, 2.05, 2.06]}, "guest_hirshfeld_moment_muB": 0.05, "guest_bader_charge_e": 1.42, "sheet_bonds_opened": ["C–C from 1.81 to 2.67 Å", "C–C from 1.84 to 2.78 Å"], "largest_move_of_a_sheet_atom_A": 0.75, "cell_moment_muB": {"r²SCAN+rVV10": 1.0, "HSE06+rVV10": 1.0, "rev-vdW-DF2": 1.0, "RPBE": 1.0}, "work_function_of_the_upper_face_eV": 4.41, "energy_of_bending_the_sheet_alone_eV": 2.7}, "path": {"about": "From above to below, in r²SCAN+rVV10, without the finer mesh. Energies count from the landing from above, and the images' include the smearing's entropy.", "steps": [{"minimum_eV": 0.0, "height_A": 1.19, "nearest_neighbours_A": {"C": [2.09, 2.12, 2.17]}}, {"hop": "climbed", "top_eV": 1.66, "images_height_A": [1.19, 1.02, -0.02, -0.94, -1.17, -1.19], "images_eV": [0.0, 0.32, 1.66, 0.59, 0.1, 0.01], "images_cell_moment_muB": [1.0, 1.0, 1.0, 1.0, 1.0, 1.0]}, {"minimum_eV": 0.0, "height_A": -1.19, "nearest_neighbours_A": {"C": [2.09, 2.12, 2.17]}}], "crosses_this_far_from_the_axis_A": 0.6}, "structures": {"about": "Cartesian positions in Å, from r²SCAN+rVV10, of the guest and of 24 of the sheet's atoms about its way.", "cell": [[14.728, 0.0, 0.0], [-7.364, 12.755, 0.0], [0.0, 0.0, 14.0]], "empty": ["C -1.23 2.19 0.00", "C 0.00 1.60 0.00", "C -1.24 3.63 0.00", "C 1.39 -1.63 0.00", "C 2.46 -2.60 0.00", "C 2.37 -0.11 0.00", "C 3.69 -0.62 0.00", "C 1.23 2.19 0.00", "C 2.40 1.37 0.00", "C 0.00 4.33 0.00", "C 1.24 3.63 0.00", "C 3.74 -2.02 0.00", "C 3.64 2.16 0.00", "C -3.69 -0.61 0.00", "C -2.44 -4.03 0.00", "C -1.20 -4.69 0.00", "C -3.74 -2.02 0.00", "C -2.46 -2.60 0.00", "C -2.38 -0.10 0.00", "C -3.65 2.17 0.00", "C -2.40 1.37 0.00", "C 0.00 -3.87 0.00", "C -1.38 -1.64 0.00", "C 0.00 -2.23 0.00"], "landing_from_above": ["Sb -0.70 -0.24 1.42", "C -1.30 2.31 0.28", "C -0.12 1.56 0.36", "C -1.26 3.70 0.07", "C 1.42 -1.85 -0.09", "C 2.53 -2.68 -0.18", "C 2.39 -0.10 -0.02", "C 3.68 -0.64 -0.08", "C 1.13 2.16 0.18", "C 2.34 1.36 0.06", "C -0.01 4.37 0.04", "C 1.19 3.61 0.08", "C 3.78 -2.04 -0.16", "C 3.59 2.15 0.00", "C -3.71 -0.50 0.45", "C -2.41 -4.06 0.05", "C -1.18 -4.76 -0.09", "C -3.63 -1.94 0.35", "C -2.36 -2.63 0.23", "C -2.59 0.30 0.71", "C -3.76 2.32 0.10", "C -2.57 1.65 0.38", "C 0.07 -4.04 -0.17", "C -1.09 -1.97 0.25", "C 0.13 -2.58 -0.05"], "top_of_the_path": ["Sb -0.48 -0.32 -0.08", "C -1.25 2.35 0.17", "C -0.03 1.67 0.11", "C -1.24 3.75 0.19", "C 1.19 -2.09 -0.34", "C 2.43 -2.70 -0.20", "C 2.52 0.19 0.07", "C 3.67 -0.56 0.00", "C 1.20 2.29 0.12", "C 2.44 1.56 0.09", "C 0.00 4.43 0.15", "C 1.22 3.71 0.13", "C 3.67 -1.99 -0.08", "C 3.68 2.27 0.07", "C -3.64 -0.53 0.00", "C -2.45 -4.16 -0.20", "C -1.23 -4.89 -0.22", "C -3.64 -1.96 -0.10", "C -2.44 -2.73 -0.22", "C -2.46 0.25 0.04", "C -3.71 2.32 0.17", "C -2.50 1.64 0.15", "C 0.02 -4.24 -0.30", "C -1.17 -2.18 -0.33", "C 0.04 -2.86 -0.39"]}, "run_times": ["relaxation with r²SCAN+rVV10 in our DFT code (2 atoms): 4 s on 8 vCPUs (AMD EPYC).", "starting structures, relaxed by the learned potential PET-MAD-S 1.6 (69 atoms): 50 s on 4 vCPUs (AMD EPYC).", "r²SCAN+rVV10 relaxations in our DFT code, with searches for lower electronic states, 21 runs (69 to 70 atoms): 84 to 382 s each on 16 vCPUs (AMD EPYC, Intel Xeon).", "a search for resting places and paths, by the learned potential PET-MAD-S 1.6 (70 atoms): 284 s on 8 vCPUs (Intel Xeon).", "r²SCAN+rVV10 climbing elastic band in our DFT code, with a search for lower electronic states at its top (70 atoms): 608 s on 16 vCPUs (AMD EPYC).", "single points in our DFT code, with searches for lower electronic states, by r²SCAN+rVV10, rev-vdW-DF2, RPBE, 4 runs (1 to 70 atoms): 74 to 450 s each on 16 vCPUs (AMD EPYC, Intel Xeon).", "HSE06+rVV10 single point in our DFT code, started from r²SCAN+rVV10's, with searches for lower electronic states, 4 runs (1 to 70 atoms): 18 to 29 s each on one H200.", "single points in our DFT code, with searches for lower electronic states, by r²SCAN+rVV10 (69 atoms): 181 s on 16 vCPUs (Intel Xeon).", "r²SCAN+rVV10 relaxation of the solid metal in our DFT code (2 atoms): 18 s on 8 vCPUs (Intel Xeon)."]}